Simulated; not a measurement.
{"material": "amorphous Al₆₀Y₄₀ oxide", "family": "amorphous high-κ oxides", "design": {"base": "Al", "second": "Y", "second_percent": 40, "third": null, "third_percent": 0, "fourth": null, "fourth_percent": 0, "nitrogen": 0}, "nominal_atomic_percent": {"Al": 24.0, "O": 60.0, "Y": 16.0}, "method": "One cell of this glass, which learned potentials quenched from the melt and DFT then relaxed. One cell's values scatter about the glass's. Springs kept the hot anions from pairing. So fast a quench leaves more disorder than a real glass has, and the composition may really crystallise or unmix. VASP then calculated the cells in r²SCAN+rVV10 at one k-point, without spin. A cell counts as relaxed if no force is over 0.15 eV/Å. A learned potential proposes how the ions follow a strain or a field, and directions in which it slides are pinned. That can leave one cell's modulus a fifth too high. The moduli are Voigt's averages, an upper bound. Neighbours are counted within 1.32 times the cation's usual distance to its three nearest anions, and their means are over the cations. The mean bond length averages each kind of bond's median. The formation energy is from the elements' crystals and molecules, whose runs had their own cutoff and k-meshes, with no correction. The electrons' responses are plain r²SCAN's. The spectrum is of independent electrons on a finer mesh, with the empty bands raised by HSE06's shift. Tauc's line is fitted where α is 30,000 to 200,000 per cm, and no gap is given where it ends well below the cells' lowest transitions. The index is at 633 nm, from ε∞ in a finite field, with that spectrum's dispersion.", "check_against_measurements": {"summary": "Against measurements on dense films and bulk glasses of oxides and oxynitrides, this method's mean error, and its root-mean-square error in a change, were: density 1% low and 5% (45 cases); Young's modulus 18% low and 21% (29 cases); index 1% high and 3% (34 cases); dielectric constant κ 3% low and 37% (76 cases); Tauc gap 13% low and 23% (31 cases, and 1 with no value). Over amorphous materials of all sorts, they were 1% high and 2% for 50 bond lengths, and 1% high and 13% for 53 coordination numbers. No formation energy or thermal conductivity was compared.", "properties": {"density": {"bar": "met", "least_change_taken_as_resolved": "12%"}, "Young's modulus": {"bar": "missed, with an error in a change of 21% (23% among films), against a bar of 11% and 64% for predicting no change", "least_change_taken_as_resolved": "26%"}, "refractive index": {"bar": "missed, with an error in a change of 4.1% among films, against a bar of 3.5% and 19% for predicting no change", "least_change_taken_as_resolved": "7%"}, "dielectric constant κ": {"bar": "missed, with an error in a change of 37% (45% among films), against a bar of 15% and 90% for predicting no change", "least_change_taken_as_resolved": "57%"}, "Tauc gap": {"bar": "missed, with an error in a change of 23%, against a bar of 9% and 39% for predicting no change", "least_change_taken_as_resolved": "26%"}, "mean bond length": {"bar": "missed, with an error in a change of 2.7% among films, against a bar of 2% and 22% for predicting no change", "least_change_taken_as_resolved": "4%"}, "mean coordination number": {"bar": "missed, with an error in a change of 13% (15% among films), against a bar of 10% and 69% for predicting no change", "least_change_taken_as_resolved": "17%"}}}, "atoms_in_the_cell": {"Al": 24, "O": 60, "Y": 16}, "density_g_per_cm3": 4.148, "youngs_modulus_gpa": 128.586, "mean_coordination": 5.4, "mean_bond_length_angstrom": 2.068, "formation_energy_ev_per_atom": -3.506, "static_dielectric_constant": 12.534, "refractive_index": 1.82, "tauc_gap_ev": 5.864, "bulk_modulus_gpa": 100.97, "shear_modulus_gpa": 49.927, "electronic_dielectric_constant": 3.245, "hse06_gap_between_levels_at_gamma_ev": 5.375, "failures": [], "structure_from_the_learned_potential": {"cubic_cell_side_angstrom": 10.668, "positions_angstrom": {"Al": [[1.092, 2.548, 6.283], [2.074, 5.281, 6.656], [1.713, 7.209, 9.149], [0.211, 6.936, 4.973], [5.415, 5.265, 6.795], [8.419, 6.932, 2.427], [2.618, 1.427, 4.436], [7.456, 1.77, 3.943], [1.982, 9.313, 3.616], [3.211, 0.91, 1.586], [9.843, 9.442, 3.535], [6.222, 4.702, 3.122], [3.507, 4.23, 1.923], [9.571, 8.019, 7.376], [7.153, 9.207, 8.119], [0.202, 5.208, 2.397], [8.738, 3.715, 9.187], [4.748, 7.475, 8.04], [1.169, 4.601, 9.714], [8.298, 3.611, 1.073], [8.732, 10.64, 10.358], [0.617, 9.935, 0.554], [5.541, 2.663, 5.582], [3.268, 1.071, 7.139]], "O": [[0.661, 4.277, 6.386], [8.21, 7.834, 8.454], [4.715, 7.824, 0.573], [1.721, 6.845, 5.873], [8.183, 3.292, 7.615], [10.227, 0.854, 0.119], [5.145, 2.247, 9.863], [0.444, 9.869, 2.352], [9.413, 6.926, 6.002], [2.06, 0.426, 0.373], [2.66, 0.266, 3.145], [4.137, 1.693, 5.232], [8.259, 5.086, 10.226], [10.588, 1.717, 7.28], [2.354, 0.041, 8.349], [6.624, 4.225, 1.456], [5.613, 8.314, 3.926], [3.74, 5.141, 6.051], [2.184, 5.451, 8.444], [2.575, 7.84, 2.95], [10.451, 3.734, 9.252], [2.541, 2.655, 7.504], [7.201, 9.368, 6.349], [6.249, 3.248, 4.091], [4.6, 10.655, 1.048], [3.087, 7.983, 8.285], [3.789, 2.504, 2.039], [0.477, 8.669, 4.515], [9.231, 0.279, 4.127], [0.243, 7.514, 8.336], [5.223, 7.213, 6.393], [8.065, 2.205, 2.273], [1.853, 8.56, 10.52], [1.257, 2.513, 4.384], [7.475, 7.401, 1.021], [3.164, 9.186, 5.104], [5.199, 5.804, 8.563], [7.983, 0.048, 8.647], [10.465, 5.531, 4.067], [6.832, 1.423, 5.775], [4.874, 0.446, 7.463], [2.157, 3.279, 10.228], [9.972, 6.593, 1.736], [7.497, 5.857, 3.452], [4.546, 5.284, 3.044], [9.955, 3.85, 1.735], [8.508, 8.348, 3.442], [9.755, 9.164, 10.599], [7.29, 10.549, 0.644], [1.014, 6.156, 10.48], [4.047, 5.036, 0.396], [5.376, 3.45, 7.152], [6.98, 5.351, 6.021], [6.281, 0.473, 3.336], [8.956, 2.654, 4.696], [5.619, 8.761, 8.813], [10.127, 9.559, 6.842], [1.955, 0.683, 5.909], [1.937, 4.998, 2.186], [7.952, 2.533, 10.284]], "Y": [[9.04, 4.462, 5.834], [3.912, 3.813, 9.065], [3.738, 9.749, 9.829], [6.544, 1.827, 8.308], [9.481, 7.054, 10.279], [10.22, 1.963, 2.964], [6.119, 1.704, 1.154], [7.22, 7.397, 5.21], [6.058, 6.016, 0.05], [1.644, 9.237, 6.748], [5.406, 10.237, 5.216], [2.811, 6.899, 1.128], [0.969, 1.68, 9.293], [6.13, 9.137, 1.875], [3.808, 7.001, 4.596], [8.986, 0.671, 6.356]]}}, "structure_relaxed_by_dft": {"cubic_cell_side_angstrom": 10.664, "positions_angstrom": {"Al": [[1.09, 2.55, 6.278], [2.07, 5.279, 6.663], [1.705, 7.209, 9.15], [0.208, 6.937, 4.98], [5.405, 5.26, 6.795], [8.425, 6.925, 2.43], [2.626, 1.439, 4.423], [7.483, 1.739, 3.94], [1.972, 9.313, 3.619], [3.204, 0.912, 1.59], [9.83, 9.444, 3.53], [6.235, 4.685, 3.127], [3.514, 4.231, 1.937], [9.564, 8.02, 7.378], [7.145, 9.208, 8.117], [0.207, 5.209, 2.397], [8.736, 3.715, 9.172], [4.742, 7.473, 8.044], [1.165, 4.606, 9.723], [8.302, 3.606, 1.066], [8.729, 10.651, 10.347], [0.614, 9.935, 0.552], [5.552, 2.661, 5.572], [3.272, 1.079, 7.125]], "O": [[0.66, 4.279, 6.379], [8.2, 7.833, 8.451], [4.716, 7.819, 0.57], [1.715, 6.847, 5.883], [8.174, 3.285, 7.6], [10.225, 0.863, 0.122], [5.145, 2.245, 9.868], [0.436, 9.877, 2.353], [9.405, 6.922, 6.008], [2.059, 0.428, 0.374], [2.652, 0.263, 3.145], [4.139, 1.695, 5.236], [8.251, 5.083, 10.217], [10.582, 1.717, 7.275], [2.359, 0.051, 8.343], [6.629, 4.216, 1.457], [5.607, 8.303, 3.928], [3.731, 5.141, 6.056], [2.176, 5.453, 8.449], [2.569, 7.838, 2.955], [10.449, 3.746, 9.235], [2.538, 2.66, 7.503], [7.2, 9.359, 6.349], [6.264, 3.218, 4.073], [4.594, 10.654, 1.056], [3.082, 7.979, 8.296], [3.787, 2.502, 2.057], [0.466, 8.667, 4.509], [9.19, 0.284, 4.109], [0.234, 7.51, 8.339], [5.22, 7.212, 6.397], [8.076, 2.191, 2.263], [1.844, 8.566, 10.515], [1.255, 2.518, 4.375], [7.48, 7.396, 1.025], [3.16, 9.185, 5.104], [5.196, 5.802, 8.564], [7.986, 0.049, 8.638], [10.458, 5.54, 4.063], [6.839, 1.413, 5.77], [4.875, 0.447, 7.453], [2.149, 3.278, 10.24], [9.978, 6.596, 1.736], [7.509, 5.846, 3.451], [4.56, 5.273, 3.055], [9.958, 3.849, 1.732], [8.498, 8.345, 3.44], [9.748, 9.171, 10.587], [7.283, 10.546, 0.632], [1.012, 6.16, 10.487], [4.051, 5.031, 0.406], [5.369, 3.443, 7.147], [6.953, 5.332, 5.988], [6.287, 0.458, 3.332], [8.973, 2.65, 4.687], [5.614, 8.763, 8.814], [10.129, 9.557, 6.838], [1.955, 0.695, 5.9], [1.943, 4.999, 2.189], [7.96, 2.529, 10.271]], "Y": [[9.032, 4.455, 5.825], [3.907, 3.812, 9.078], [3.739, 9.753, 9.827], [6.54, 1.827, 8.305], [9.467, 7.058, 10.277], [10.227, 1.955, 2.944], [6.116, 1.7, 1.171], [7.216, 7.389, 5.207], [6.055, 6.015, 0.054], [1.649, 9.24, 6.755], [5.402, 10.224, 5.209], [2.812, 6.907, 1.131], [0.97, 1.688, 9.284], [6.134, 9.133, 1.874], [3.812, 7.0, 4.595], [8.983, 0.67, 6.358]]}}, "run_times": ["melt and quench on the learned potential PET-MAD-S 1.6 (with VASP's single points, to correct its pressure), 6 runs (100 atoms): 3,763 to 8,430 s each on 4 vCPUs (AMD EPYC, Intel Xeon).", "r²SCAN+rVV10 relaxation in VASP, 6 runs (100 atoms): 219 to 526 s each on 16 vCPUs (AMD EPYC, Intel Xeon).", "r²SCAN response to a field in VASP, 4 runs (100 atoms): 1,096 to 1,952 s each on 16 vCPUs (AMD EPYC, Intel Xeon).", "r²SCAN+rVV10 force constants in VASP, 4 runs (100 atoms): 357 to 592 s each on 16 vCPUs (AMD EPYC, Intel Xeon).", "r²SCAN+rVV10 elastic constants in VASP, 6 runs (100 atoms): 627 to 1,098 s each on 16 vCPUs (AMD EPYC, Intel Xeon).", "HSE06 levels in VASP, 4 runs (100 atoms): 173 to 287 s each on 16 vCPUs (AMD EPYC, Intel Xeon).", "r²SCAN optical spectrum in VASP, 4 runs (100 atoms): 446 to 1,291 s each on 16 vCPUs (AMD EPYC, Intel Xeon)."]}